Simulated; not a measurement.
{"conductor": "TaAs (TaAs type)", "space_group": "I4_1md (109)", "shape": "a free-standing (001) film whose faces are the two unlike sides of one cut, with the upper ending in Ta", "atoms_in_the_bare_cut's_repeat": "Ta18As18", "nominal_thickness_nm_at_r²SCAN's_lattice": 5.27, "series": ["The (001) films of TaAs (TaAs type) whose faces are the two unlike sides of one cut, with the upper ending in Ta"], "about": "The ballistic conductance counts the channels that are open along the current, with the atoms at rest. It's the most that this perfect periodic structure could pass, with ideal contacts, and isn't a resistivity: a real line conducts far less once it's longer than a mean free path, and roughness can scatter its surface's states most.", "method": "Plane-wave PAW DFT in VASP, in PBEsol and RPBE, at 450 eV, with the datasets As and Ta_pv, about 15 Å of vacuum and no dipole correction. The structure is r²SCAN's, and in PBEsol and RPBE it's scaled evenly to that method's own bulk volume, without being relaxed again. The self-consistent run, which gives the work function, has a Gaussian smearing of 0.06 eV, and k-points that span 60 Å or more. In its fixed potential we took the bands and their slopes at 289 k-points in PBEsol. Our own script then continued each level linearly across its cell of that mesh, found the chemical potential at 300 K, and averaged the number of open channels over the electrons' energies. The bulk's values are calculated likewise, along the same direction, with our tests' finer mesh and shorter step, which may still leave them a few per cent too high. The nominal thickness is that of a layer that holds the conductor's atoms at the bulk's mean volume for an atom. The excess energy is at 0 K, over as much of the bulk crystal as its atoms make. 1 fΩ m² is 10⁻¹⁵ Ω m², and one quantum is 77.5 µS.", "structure_found_by": "It's a flat cut through the crystal. It keeps r²SCAN's bulk lattice along its plane, in the shortest repeat. PBEsol relaxed all its atoms, both as cut and from a shaken start with no symmetry. The shaken one ended no lower, to within 10 meV, so r²SCAN then relaxed the other. Longer repeats and other packings weren't searched, so it needn't be the lowest form, and a real film might reconstruct or break up. r²SCAN's relaxation has 0.1 eV of smearing, and k-points that span 40 Å or more. With those it also tried a start with parallel moments and one with mixed signs. The cell is 0.130 eV lower with moments, so it was relaxed again with them, and the other methods start from those. Each method's final run also started from larger moments, whose state is taken, with no further relaxation, if it's over 3 meV lower. Another magnetic order may be lower still.", "tests": "Our sums gave free electrons' exact conductance within 1% in one, two and three dimensions, but they can miscount at a node or a small gap, usually upwards, unless the mesh there is very fine. Several metals' bulk conductances are within about 1% of those that a second code, our DFT code, gave by another method, and CoSi's and CuAl2's within 3%. A finer mesh moved most tested bulks' by at most about 1%. In seven films, of Cu, Ru, Mo, NiAl, MoP, CoSi and NbAs, a cutoff of 600 eV, 5 Å more vacuum, denser k-points or a finer mesh for the bands moved r²SCAN's conductance by at most 1.1%, its excess energy by 0.4% and its work function by 0.03 eV (0.7%). ", "lab_check": "The conductance hasn't been checked against measurements. The work functions missed our check, on 24 clean faces of ten elements, in films of 1.5 nm or more, against Derry, Kern and Worth's recommended values (as arXiv:1902.07811 quotes them). On average r²SCAN's were 0.28 eV (5.9%) off, PBEsol's 0.20 eV (4.2%) and RPBE's 0.41 eV (8.7%), mostly too low, where our mark was 5%. Their changes between faces were 38 to 43% off, against a mark of 35%, though about 89% had the right sign.", "doubts": ["Some of these results are doubtful; see the notes after them."], "results": {"r²SCAN": {"no_result": "A run in r²SCAN gave no result, as it passed its time limit."}, "PBEsol": {"lengths_scaled_by": 0.994, "ballistic_conductance_along": {"[010]": {"in_quanta_of_2e2_over_h_per_nm_of_width": 10.3, "per_area_of_the_cross_section_per_fOhm_m2": 0.153, "the_bulk's_per_fOhm_m2": 0.0376, "over_the_bulk's": 4.06, "quanta_with_the_chemical_potential_shifted_by_eV": {"-0.2": 17.4, "-0.1": 14.4, "+0.1": 7.46, "+0.2": 8.85}, "percent_in_the_up_spin": 52, "conductivity_over_the_bulk's_if_all_states_had_one_lifetime": 3.17}, "[100]": {"in_quanta_of_2e2_over_h_per_nm_of_width": 11.0, "per_area_of_the_cross_section_per_fOhm_m2": 0.163, "the_bulk's_per_fOhm_m2": 0.0376, "over_the_bulk's": 4.32, "quanta_with_the_chemical_potential_shifted_by_eV": {"-0.2": 17.9, "-0.1": 15.5, "+0.1": 8.1, "+0.2": 9.73}, "percent_in_the_up_spin": 51, "conductivity_over_the_bulk's_if_all_states_had_one_lifetime": 3.41}}, "density_of_states_at_the_chemical_potential_per_eV_and_atom_of_the_conductor": 0.17, "the_bulk's_density_of_states": 0.0321, "mean_of_the_two_faces'_work_functions_eV": 4.64, "excess_energy_eV_per_atom": 0.097, "excess_energy_per_nominal_surface_J_m2": 2.39, "moments_in_the_atoms'_spheres_muB": {"least": 0.0, "most": 0.51, "sum": 0.53}}, "RPBE": {"lengths_scaled_by": 1.0099, "ballistic_conductance_along": {"[010]": {"in_quanta_of_2e2_over_h_per_nm_of_width": 8.96, "per_area_of_the_cross_section_per_fOhm_m2": 0.13, "the_bulk's_per_fOhm_m2": 0.0378, "over_the_bulk's": 3.45, "quanta_with_the_chemical_potential_shifted_by_eV": {"-0.2": 16.1, "-0.1": 12.8, "+0.1": 6.53, "+0.2": 8.58}, "percent_in_the_up_spin": 49, "conductivity_over_the_bulk's_if_all_states_had_one_lifetime": 2.71}, "[100]": {"in_quanta_of_2e2_over_h_per_nm_of_width": 9.62, "per_area_of_the_cross_section_per_fOhm_m2": 0.14, "the_bulk's_per_fOhm_m2": 0.0378, "over_the_bulk's": 3.71, "quanta_with_the_chemical_potential_shifted_by_eV": {"-0.2": 16.5, "-0.1": 13.8, "+0.1": 7.0, "+0.2": 9.15}, "percent_in_the_up_spin": 48, "conductivity_over_the_bulk's_if_all_states_had_one_lifetime": 2.94}}, "density_of_states_at_the_chemical_potential_per_eV_and_atom_of_the_conductor": 0.169, "the_bulk's_density_of_states": 0.0355, "mean_of_the_two_faces'_work_functions_eV": 4.46, "excess_energy_eV_per_atom": 0.08, "excess_energy_per_nominal_surface_J_m2": 1.91, "moments_in_the_atoms'_spheres_muB": {"least": -0.01, "most": 0.67, "sum": 0.69}}, "PBEsol+SOC": {"no_result": "It's magnetic in PBEsol, and we added spin–orbit coupling only where there are no moments."}}, "agreement_on_the_conductance_per_area": {"[010]": {"range_across_methods_as_percent_of_their_mean": 16, "it_is": "above the bulk's in every method"}, "[100]": {"range_across_methods_as_percent_of_their_mean": 15, "it_is": "above the bulk's in every method"}}, "inside_the_film": {"about": "In r²SCAN.", "layers": 36, "spacings_of_the_top_layers_in_the_bulk_and_here_A": [[0.968, 0.743], [1.962, 1.999], [0.968, 0.978]]}, "structure_in_r²SCAN": {"repeat_A": [[3.4446, 0.0, 0.0], [0.0, 3.4446, 0.0]], "currents'_directions": {"[010]": [1.0, 0.0, 0.0], "[100]": [0.0, -1.0, 0.0]}, "atoms_A": [["As", 1.722, 0.0, 7.367], ["Ta", 0.0, 1.722, 8.417], ["As", 1.722, 1.722, 10.379], ["Ta", 0.0, 0.0, 11.374], ["As", 0.0, 1.722, 13.335], ["Ta", 1.722, 0.0, 14.314], ["As", 0.0, 0.0, 16.278], ["Ta", 1.722, 1.722, 17.252], ["As", 1.722, 0.0, 19.217], ["Ta", 0.0, 1.722, 20.189], ["As", 1.722, 1.722, 22.154], ["Ta", 0.0, 0.0, 23.126], ["As", 0.0, 1.722, 25.09], ["Ta", 1.722, 0.0, 26.061], ["As", 0.0, 0.0, 28.026], ["Ta", 1.722, 1.722, 28.997], ["As", 1.722, 0.0, 30.961], ["Ta", 0.0, 1.722, 31.931], ["As", 1.722, 1.722, 33.895], ["Ta", 0.0, 0.0, 34.865], ["As", 0.0, 1.722, 36.829], ["Ta", 1.722, 0.0, 37.799], ["As", 0.0, 0.0, 39.763], ["Ta", 1.722, 1.722, 40.733], ["As", 1.722, 0.0, 42.697], ["Ta", 0.0, 1.722, 43.667], ["As", 1.722, 1.722, 45.631], ["Ta", 0.0, 0.0, 46.6], ["As", 0.0, 1.722, 48.564], ["Ta", 1.722, 0.0, 49.534], ["As", 0.0, 0.0, 51.497], ["Ta", 1.722, 1.722, 52.467], ["As", 1.722, 0.0, 54.429], ["Ta", 0.0, 1.722, 55.407], ["As", 1.722, 1.722, 57.406], ["Ta", 0.0, 0.0, 58.148]], "their_moments_muB": [0.0, 0.0, 0.0, 0.0, 0.0, 0.0, 0.0, 0.0, 0.0, 0.0, 0.0, 0.0, 0.0, 0.0, 0.0, 0.0, 0.0, 0.0, 0.0, 0.0, 0.0, 0.0, 0.0, 0.0, 0.0, 0.0, 0.0, 0.0, 0.0, 0.01, 0.0, 0.03, 0.0, 0.02, -0.03, 0.81]}, "notes_on_the_results": {"doubts": ["It has moments in r²SCAN, unlike the bulk in these runs. r²SCAN tends to overestimate a metal's moments, so they may be too large or spurious."]}, "run_times": ["r²SCAN relaxation of a bulk crystal, in VASP, 2 runs (4 atoms): 40 to 210 s each on 16 vCPUs (AMD EPYC, Intel Xeon).", "r²SCAN bands of a bulk crystal, in VASP (4 atoms): 4,502 s on 32 vCPUs (Intel Xeon).", "PBEsol relaxation of a bulk crystal, in VASP, 2 runs (4 atoms): 20 to 116 s each on 16 vCPUs (AMD EPYC).", "PBEsol bands of a bulk crystal, in VASP (4 atoms): 2,964 s on 32 vCPUs (AMD EPYC).", "RPBE relaxation of a bulk crystal, in VASP, 2 runs (4 atoms): 23 to 119 s each on 16 vCPUs (AMD EPYC).", "RPBE bands of a bulk crystal, in VASP (4 atoms): 3,345 s on 32 vCPUs (AMD EPYC).", "PBEsol bands with spin–orbit coupling of a bulk crystal, in VASP (4 atoms): 20,873 s on 32 vCPUs (Intel Xeon).", "PBEsol relaxation of a film, in VASP, 2 runs (36 atoms): 6,692 to 7,257 s each on 32 vCPUs (AMD EPYC, Intel Xeon).", "r²SCAN relaxation of a film, in VASP, which ended unfinished, 2 runs (36 atoms): 20,635 to 20,966 s each on 32 vCPUs (AMD EPYC).", "r²SCAN relaxation of a film, in VASP, 2 runs (36 atoms): 9,123 to 13,992 s each on 32 vCPUs (AMD EPYC).", "r²SCAN single point of a film, in VASP, 3 runs (36 atoms): 11,117 to 54,660 s each on 32 vCPUs (AMD EPYC).", "single point or bands in VASP, with no result as it passed its time limit, 2 runs: 60,004 s each on 32 vCPUs (AMD EPYC).", "r²SCAN single point of a bulk crystal, in VASP (4 atoms): 140 s on 16 vCPUs (AMD EPYC).", "PBEsol bands of a film, in VASP (36 atoms): 12,689 s on 32 vCPUs (Intel Xeon).", "PBEsol single point of a film, in VASP (36 atoms): 6,126 s on 32 vCPUs (AMD EPYC).", "PBEsol single point of a bulk crystal, in VASP (4 atoms): 45 s on 16 vCPUs (Intel Xeon).", "RPBE bands of a film, in VASP (36 atoms): 15,676 s on 32 vCPUs (Intel Xeon).", "RPBE single point of a film, in VASP (36 atoms): 3,850 s on 32 vCPUs (Intel Xeon).", "RPBE single point of a bulk crystal, in VASP (4 atoms): 52 s on 16 vCPUs (AMD EPYC)."]}